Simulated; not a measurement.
{"series": "N replaced by 3 F, on bare HfN(100)", "what_changes": "the coverage", "about": "These values are gathered from the members' own records, and the series may have further members that aren't given here. A pair of members is compared in the methods that have both. The methods disagree on it if two put it in opposite orders, each by more than any stated margin, and it's otherwise too close to tell if one is within that margin. Signs are counted likewise. A percentage is null where the mean size is within the margin. Agreement between methods doesn't show that they're right.", "quantities": [{"quantity": "the mean energy of N(surface) + 3 HF(g) → 3 F(surface) + NH₃(g), in eV", "methods_and_checks": ["r²SCAN+rVV10, on the lowest structures that a search on learned potentials and DFT's relaxations found. A mean or a change counts from the starting surface. RPBE and rev-vdW-DF2 are single points on the r²SCAN+rVV10 structures and lattice, and of those only rev-vdW-DF2 has dispersion. The cell keeps the untreated lattice, so a modified layer can be strained. Energies have no zero-point, thermal or spin–orbit terms, and none is a barrier. These values haven't been checked against measurements."], "members": [{"member": "1.2 per nm², or 1/8 for each (1×1) cell of the unreconstructed face", "note": "The added atoms lie on the surface, and break none of its back bonds. Its own record lists a doubt.", "r²SCAN+rVV10": -5.68, "RPBE": -5.03, "rev-vdW-DF2": -4.69}, {"member": "2.5 per nm², or 1/4 for each (1×1) cell of the unreconstructed face", "note": "The added atoms lie on the surface, and break none of its back bonds. Its own record lists a doubt.", "r²SCAN+rVV10": -5.25, "RPBE": -4.21, "rev-vdW-DF2": -4.45}, {"member": "4.9 per nm², or 1/2 for each (1×1) cell of the unreconstructed face", "note": "Back bonds broken in the cell, besides those of the atoms that were exchanged: 2. Added atoms that lie beneath a neighbour: 2. Atoms other than H, N, O, S and halogens that lie over 1.2 Å from the starting places that they best match: 2 Hf (up to 1.9 Å; 2 lifted by over 1.5 Å, and at most 1.8). Its own record lists a doubt.", "r²SCAN+rVV10": -4.28, "RPBE": -3.24, "rev-vdW-DF2": -3.62}, {"member": "7.4 per nm², or 3/4 for each (1×1) cell of the unreconstructed face", "note": "Back bonds broken in the cell, besides those of the atoms that were exchanged: 4. Added atoms that lie beneath a neighbour: 6. Atoms other than H, N, O, S and halogens that lie over 1.2 Å from the starting places that they best match: 3 Hf (up to 4.3 Å; 3 lifted by over 1.5 Å, and at most 3.1). Its own record lists a doubt.", "r²SCAN+rVV10": -4.2, "RPBE": -3.35, "rev-vdW-DF2": -3.58}, {"member": "9.8 per nm², or 1 for each (1×1) cell of the unreconstructed face", "note": "Back bonds broken in the cell, besides those of the atoms that were exchanged: 4. Added atoms that lie beneath a neighbour: 8. Atoms other than H, N, O, S and halogens that lie over 1.2 Å from the starting places that they best match: 4 Hf (up to 3.8 Å; 4 lifted by over 1.5 Å, and at most 3.4). Its own record lists a doubt.", "r²SCAN+rVV10": -4.16, "RPBE": -3.41, "rev-vdW-DF2": -3.58}], "agreement": {"margin": 0.03, "all methods": {"on_each_member's_sign": {"agree": 5, "disagree": 0}, "on_each_pair's_order": {"agree": 7, "disagree": 3}}, "RPBE against r²SCAN+rVV10": {"on_each_member's_sign": {"agree": 5, "disagree": 0}, "on_each_pair's_order": {"agree": 7, "disagree": 3}, "mean_difference": 0.866, "mean_absolute_difference_as_percent_of_the_mean_size": 18.4, "mean_absolute_difference_in_changes_between_members_as_percent_of_their_mean_size": 26.2}, "rev-vdW-DF2 against r²SCAN+rVV10": {"on_each_member's_sign": {"agree": 5, "disagree": 0}, "on_each_pair's_order": {"agree": 9, "disagree": 0, "too_close_to_tell": 1}, "mean_difference": 0.73, "mean_absolute_difference_as_percent_of_the_mean_size": 15.5, "mean_absolute_difference_in_changes_between_members_as_percent_of_their_mean_size": 24.4}}}, {"quantity": "the change of the work function, in eV", "methods_and_checks": [{"for": ["1.2 per nm², or 1/8 for each (1×1) cell of the unreconstructed face", "2.5 per nm², or 1/4 for each (1×1) cell of the unreconstructed face"], "about": "r²SCAN+rVV10, on the lowest structures that a search on learned potentials and DFT's relaxations found. A mean or a change counts from the starting surface. RPBE and rev-vdW-DF2 are single points on the r²SCAN+rVV10 structures and lattice, and of those only rev-vdW-DF2 has dispersion. The cell keeps the untreated lattice, so a modified layer can be strained. Energies have no zero-point, thermal or spin–orbit terms, and none is a barrier. These values haven't been checked against measurements."}, {"for": ["4.9 per nm², or 1/2 for each (1×1) cell of the unreconstructed face", "7.4 per nm², or 3/4 for each (1×1) cell of the unreconstructed face", "9.8 per nm², or 1 for each (1×1) cell of the unreconstructed face"], "about": "r²SCAN+rVV10, on the lowest structures that a search on learned potentials and DFT's relaxations found. A mean or a change counts from the starting surface. RPBE and rev-vdW-DF2 are single points on the r²SCAN+rVV10 structures and lattice, and of those only rev-vdW-DF2 has dispersion. The cell keeps the untreated lattice, so a modified layer can be strained. Energies have no zero-point, thermal or spin–orbit terms, and none is a barrier. These values haven't been checked against measurements. A rebuilt layer's shift of levels depends on the structure that its search ended in, which all the methods share. In 76 such layers a second search moved it by a mean 22% (0.24 eV) in r²SCAN+rVV10, and by up to 2 eV, with a change of sign. It moved 78 plain overlayers' shifts by a mean 4%, and seven of those by 0.05 to 0.5 eV."}], "members": [{"member": "1.2 per nm², or 1/8 for each (1×1) cell of the unreconstructed face", "note": "Its own record lists a doubt.", "r²SCAN+rVV10": 1.99, "RPBE": 2.06, "rev-vdW-DF2": 1.9}, {"member": "2.5 per nm², or 1/4 for each (1×1) cell of the unreconstructed face", "note": "Its own record lists a doubt.", "r²SCAN+rVV10": 2.24, "RPBE": 2.27, "rev-vdW-DF2": 2.08}, {"member": "4.9 per nm², or 1/2 for each (1×1) cell of the unreconstructed face", "note": "Its own record lists a doubt.", "r²SCAN+rVV10": 2.45, "RPBE": 2.48, "rev-vdW-DF2": 2.27}, {"member": "7.4 per nm², or 3/4 for each (1×1) cell of the unreconstructed face", "note": "Its own record lists a doubt.", "r²SCAN+rVV10": 2.37, "RPBE": 2.43, "rev-vdW-DF2": 2.2}, {"member": "9.8 per nm², or 1 for each (1×1) cell of the unreconstructed face", "note": "Its own record lists a doubt.", "r²SCAN+rVV10": 3.17, "RPBE": 3.16, "rev-vdW-DF2": 2.91}], "agreement": {"margin": 0.03, "all methods": {"on_each_member's_sign": {"agree": 5, "disagree": 0}, "on_each_pair's_order": {"agree": 10, "disagree": 0}}, "RPBE against r²SCAN+rVV10": {"on_each_member's_sign": {"agree": 5, "disagree": 0}, "on_each_pair's_order": {"agree": 10, "disagree": 0}, "mean_difference": 0.036, "mean_absolute_difference_as_percent_of_the_mean_size": 1.6, "mean_absolute_difference_in_changes_between_members_as_percent_of_their_mean_size": 7.4}, "rev-vdW-DF2 against r²SCAN+rVV10": {"on_each_member's_sign": {"agree": 5, "disagree": 0}, "on_each_pair's_order": {"agree": 10, "disagree": 0}, "mean_difference": -0.172, "mean_absolute_difference_as_percent_of_the_mean_size": 7.0, "mean_absolute_difference_in_changes_between_members_as_percent_of_their_mean_size": 14.0}}}, {"quantity": "the energy to take off HfF(g), in eV", "methods_and_checks": ["r²SCAN+rVV10. Each value is one local removal from the lowest structure that a search found, with ligands from within 5 Å. What stays behind was only relaxed, so a value is an upper bound, and can jump by several eV between members with the atom that was within reach and how well its hole heals. All the methods share those structures, so their agreement doesn't make such a jump a trend in etching. None has been checked against a measurement. RPBE and rev-vdW-DF2 are single points on the r²SCAN+rVV10 structures and lattice, and of those only rev-vdW-DF2 has dispersion. The cell keeps the untreated lattice, so a modified layer can be strained. Energies have no zero-point, thermal or spin–orbit terms, and none is a barrier."], "members": [{"member": "1.2 per nm², or 1/8 for each (1×1) cell of the unreconstructed face", "note": "Bonds cut: 5 Hf–N. It had 1 of its 1 ligand already. Its own record lists a doubt.", "r²SCAN+rVV10": 8.08, "RPBE": 6.55, "rev-vdW-DF2": 7.77}, {"member": "2.5 per nm², or 1/4 for each (1×1) cell of the unreconstructed face", "note": "Bonds cut: 4 Hf–N and 1 Hf–F. It had 1 of its 1 ligand already. Its own record lists a doubt.", "r²SCAN+rVV10": 7.4, "RPBE": 5.6, "rev-vdW-DF2": 6.97}, {"member": "4.9 per nm², or 1/2 for each (1×1) cell of the unreconstructed face", "note": "Bonds cut: 1 Hf–N and 5 Hf–F. It had 1 of its 1 ligand already. Its own record lists a doubt.", "r²SCAN+rVV10": 6.23, "RPBE": 4.55, "rev-vdW-DF2": 5.89}, {"member": "7.4 per nm², or 3/4 for each (1×1) cell of the unreconstructed face", "note": "Bonds cut: 2 Hf–N and 4 Hf–F. It had 1 of its 1 ligand already. Its own record lists a doubt.", "r²SCAN+rVV10": 6.11, "RPBE": 4.05, "rev-vdW-DF2": 5.63}, {"member": "9.8 per nm², or 1 for each (1×1) cell of the unreconstructed face", "note": "Bonds cut: 6 Hf–F. It had 1 of its 1 ligand already. Its own record lists a doubt.", "r²SCAN+rVV10": 6.41, "RPBE": 6.39, "rev-vdW-DF2": 6.17}], "agreement": {"margin": 0.03, "all methods": {"on_each_member's_sign": {"agree": 5, "disagree": 0}, "on_each_pair's_order": {"agree": 9, "disagree": 1}}, "RPBE against r²SCAN+rVV10": {"on_each_member's_sign": {"agree": 5, "disagree": 0}, "on_each_pair's_order": {"agree": 9, "disagree": 1}, "mean_difference": -1.42, "mean_absolute_difference_as_percent_of_the_mean_size": 20.7, "mean_absolute_difference_in_changes_between_members_as_percent_of_their_mean_size": 85.1}, "rev-vdW-DF2 against r²SCAN+rVV10": {"on_each_member's_sign": {"agree": 5, "disagree": 0}, "on_each_pair's_order": {"agree": 10, "disagree": 0}, "mean_difference": -0.36, "mean_absolute_difference_as_percent_of_the_mean_size": 5.3, "mean_absolute_difference_in_changes_between_members_as_percent_of_their_mean_size": 11.7}}}, {"quantity": "the energy to take off HfF₄(g), in eV", "methods_and_checks": ["r²SCAN+rVV10. Each value is one local removal from the lowest structure that a search found, with ligands from within 5 Å. What stays behind was only relaxed, so a value is an upper bound, and can jump by several eV between members with the atom that was within reach and how well its hole heals. All the methods share those structures, so their agreement doesn't make such a jump a trend in etching. None has been checked against a measurement. RPBE and rev-vdW-DF2 are single points on the r²SCAN+rVV10 structures and lattice, and of those only rev-vdW-DF2 has dispersion. The cell keeps the untreated lattice, so a modified layer can be strained. Energies have no zero-point, thermal or spin–orbit terms, and none is a barrier."], "members": [{"member": "2.5 per nm², or 1/4 for each (1×1) cell of the unreconstructed face", "note": "Bonds cut: 3 Hf–N and 5 Hf–F. It had 2 of its 4 ligands, and took 2 from other atoms. Its own record lists a doubt.", "r²SCAN+rVV10": 5.83, "RPBE": 3.29, "rev-vdW-DF2": 4.94}, {"member": "4.9 per nm², or 1/2 for each (1×1) cell of the unreconstructed face", "note": "Bonds cut: 2 Hf–N and 7 Hf–F. It had 3 of its 4 ligands, but by the net change it left 1 of those behind, and took 2 from other atoms. Its own record lists a doubt.", "r²SCAN+rVV10": 2.95, "RPBE": -0.25, "rev-vdW-DF2": 2.2}, {"member": "7.4 per nm², or 3/4 for each (1×1) cell of the unreconstructed face", "note": "Bonds cut: 6 Hf–F. It had 4 of its 4 ligands already. Its own record lists a doubt.", "r²SCAN+rVV10": 2.87, "RPBE": 0.26, "rev-vdW-DF2": 2.01}, {"member": "9.8 per nm², or 1 for each (1×1) cell of the unreconstructed face", "note": "Bonds cut: 8 Hf–F. It had 4 of its 4 ligands, but by the net change it left 2 of those behind, and took 2 from other atoms. Its own record lists a doubt.", "r²SCAN+rVV10": 2.86, "RPBE": 1.74, "rev-vdW-DF2": 2.35}], "agreement": {"margin": 0.03, "all methods": {"on_each_member's_sign": {"agree": 3, "disagree": 1}, "on_each_pair's_order": {"agree": 3, "disagree": 2, "too_close_to_tell": 1}}, "RPBE against r²SCAN+rVV10": {"on_each_member's_sign": {"agree": 3, "disagree": 1}, "on_each_pair's_order": {"agree": 3, "disagree": 2, "too_close_to_tell": 1}, "mean_difference": -2.37, "mean_absolute_difference_as_percent_of_the_mean_size": 65.3, "mean_absolute_difference_in_changes_between_members_as_percent_of_their_mean_size": 70.2}, "rev-vdW-DF2 against r²SCAN+rVV10": {"on_each_member's_sign": {"agree": 4, "disagree": 0}, "on_each_pair's_order": {"agree": 4, "disagree": 1, "too_close_to_tell": 1}, "mean_difference": -0.752, "mean_absolute_difference_as_percent_of_the_mean_size": 20.7, "mean_absolute_difference_in_changes_between_members_as_percent_of_their_mean_size": 13.9}}}, {"quantity": "the energy to take off NF₃(g), in eV", "methods_and_checks": ["r²SCAN+rVV10. Each value is one local removal from the lowest structure that a search found, with ligands from within 5 Å. What stays behind was only relaxed, so a value is an upper bound, and can jump by several eV between members with the atom that was within reach and how well its hole heals. All the methods share those structures, so their agreement doesn't make such a jump a trend in etching. None has been checked against a measurement. RPBE and rev-vdW-DF2 are single points on the r²SCAN+rVV10 structures and lattice, and of those only rev-vdW-DF2 has dispersion. The cell keeps the untreated lattice, so a modified layer can be strained. Energies have no zero-point, thermal or spin–orbit terms, and none is a barrier."], "members": [{"member": "2.5 per nm², or 1/4 for each (1×1) cell of the unreconstructed face", "note": "Bonds cut: 5 Hf–N and 4 Hf–F. It had none of its 3 ligands, and took 3 from other atoms. Its own record lists a doubt.", "r²SCAN+rVV10": 18.69, "RPBE": 16.25, "rev-vdW-DF2": 17.41}, {"member": "4.9 per nm², or 1/2 for each (1×1) cell of the unreconstructed face", "note": "Bonds cut: 5 Hf–N and 5 Hf–F. It had none of its 3 ligands, and took 3 from other atoms. Its own record lists a doubt.", "r²SCAN+rVV10": 17.55, "RPBE": 14.7, "rev-vdW-DF2": 16.45}, {"member": "7.4 per nm², or 3/4 for each (1×1) cell of the unreconstructed face", "note": "Bonds cut: 4 Hf–N and 5 Hf–F. It had none of its 3 ligands, and took 3 from other atoms. Its own record lists a doubt.", "r²SCAN+rVV10": 19.41, "RPBE": 16.66, "rev-vdW-DF2": 18.06}, {"member": "9.8 per nm², or 1 for each (1×1) cell of the unreconstructed face", "note": "Bonds cut: 5 Hf–N and 6 Hf–F. It had none of its 3 ligands, and took 3 from other atoms. Its own record lists a doubt.", "r²SCAN+rVV10": 19.6, "RPBE": 16.61, "rev-vdW-DF2": 18.25}], "agreement": {"margin": 0.03, "all methods": {"on_each_member's_sign": {"agree": 4, "disagree": 0}, "on_each_pair's_order": {"agree": 5, "disagree": 1}}, "RPBE against r²SCAN+rVV10": {"on_each_member's_sign": {"agree": 4, "disagree": 0}, "on_each_pair's_order": {"agree": 5, "disagree": 1}, "mean_difference": -2.76, "mean_absolute_difference_as_percent_of_the_mean_size": 14.7, "mean_absolute_difference_in_changes_between_members_as_percent_of_their_mean_size": 25.5}, "rev-vdW-DF2 against r²SCAN+rVV10": {"on_each_member's_sign": {"agree": 4, "disagree": 0}, "on_each_pair's_order": {"agree": 6, "disagree": 0}, "mean_difference": -1.27, "mean_absolute_difference_as_percent_of_the_mean_size": 6.8, "mean_absolute_difference_in_changes_between_members_as_percent_of_their_mean_size": 11.9}}}]}